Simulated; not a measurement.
{"material": "amorphous Ti₀.₉B₀.₁O₁.₁₉N₀.₅₁ on GaN", "family": "amorphous insulators on GaN and silicon carbide", "design": {"channel": "GaN", "host": "Ti", "guest": "B", "share": 0.1, "nitrogen": 0.3}, "what": "one periodic stack of amorphous Ti₀.₉B₀.₁O₁.₁₉N₀.₅₁ and GaN(0001), with two interfaces", "formula": "Ga120Ti39B4H18N144O57", "method": "Quenched from the melt with the learned potential PET-MAD, and partly relaxed in r²SCAN with the channel's inner planes held. The barriers use this stack's line-up, HSE06 edges for the channel, and dielectric-dependent PBE0 edges for the vibrating glass. The channel is two mirrored halves, whose backs are capped with hydrogen and face each other across a gap.", "check_against_measurements": {"summary": "Barriers for holes were compared with 18 photoemission values from three groups, mostly of simple oxides on GaN. A change of insulator within one group's values was 0.63 eV off, against 1.03 eV for predicting no change, but among the metal oxides alone it was hardly better than predicting no change. Barriers for electrons failed the same check (1.6 eV off, no better than no change), and oxynitrides, the interface's own dipole and the other properties are unchecked.", "properties": {"barrier for holes": {"bar": "missed, with an error in a change of 0.63 eV, where 0.5 was allowed and predicting no change gives 1.03", "least_change_taken_as_resolved": "0.65 eV"}}, "failed": {"barrier for electrons": "an error in a change of 1.63 eV, against a bar of 0.50 and 1.60 for predicting no change"}}, "known_limit": "Against 12 measured cases on GaN and SiC, ten of this method's conduction edges were within about 0.8 eV, as often high as low. MgO's was about 3 eV too low, and that of an oxide of Al and Ti 1.5 eV too high. So a change in the barrier for electrons between insulators was no better than predicting none.", "caveats": ["By our own rule, a cell is partly crystallised if its cations' strongest Bragg peak is over half a perfect crystal's. Glassy ones have 0.15 to 0.4 of it, and some lie between.", "The hybrid's gaps of these glasses can miss those of real films by about 2 eV either way. Silica's is 9.9 eV against a measured 8.9 (Afanas'ev and Stesmans, 2000), and MgO's barriers on GaN are 2.3 eV for holes and 0.1 for electrons, against a measured 1.2 and 2.8 (Supardan and colleagues, 2019)."], "against_photoemission": "This very pair wasn't compared. In the check's TiO₂ on GaN, the insulator's conduction edge over the channel's valence edge is 0.53 eV above one group's measured value, and the barrier for holes is 0.34 eV above one group's measured value. Nitrogen moves the valence edge, and this design may miss by another amount.", "quench_ps": 13.8, "partly_crystallised": false, "strongest_bragg_peak_of_the_cations": 0.264, "barriers_ev": {"electrons": 0.01, "holes": 0.13}, "r2scan_gap_at_one_k_point_ev": 1.977, "largest_force_left_ev_angstrom": 0.402, "structure_from_learned_potential": {"lattice_angstrom": [[9.567, 5.524, 0.0], [-9.567, 5.524, 0.0], [0.0, 0.0, 45.618]], "sites_fractional": [["Ga", 0.9997, 0.4963, 0.6147], ["Ga", 0.1659, 0.8328, 0.6157], ["Ga", 0.9985, 0.0034, 0.6169], ["Ga", 0.1674, 0.3315, 0.6148], ["Ga", 0.3322, 0.6642, 0.6157], ["Ga", 0.3351, 0.1669, 0.6168], ["Ga", 0.5031, 0.502, 0.6153], ["Ga", 0.6672, 0.832, 0.6151], ["Ga", 0.4949, 0.9961, 0.6149], ["Ga", 0.6667, 0.3347, 0.6171], ["Ga", 0.8352, 0.6684, 0.6129], ["Ga", 0.8298, 0.1633, 0.6121], ["N", 0.1661, 0.6642, 0.6009], ["N", 0.3312, 0.9983, 0.6011], ["N", 0.1669, 0.1655, 0.6016], ["N", 0.3345, 0.4994, 0.6015], ["N", 0.4986, 0.8304, 0.6011], ["N", 0.5025, 0.3349, 0.6016], ["N", 0.6689, 0.6681, 0.6], ["N", 0.8313, 0.9986, 0.5998], ["N", 0.6606, 0.1664, 0.6014], ["N", 0.8333, 0.4979, 0.6008], ["N", 0.0017, 0.8377, 0.6015], ["N", 0.9992, 0.3303, 0.6005], ["Ga", 0.1669, 0.6666, 0.5583], ["Ga", 0.3329, 0.9999, 0.5585], ["Ga", 0.1667, 0.166, 0.5588], ["Ga", 0.3338, 0.5002, 0.5585], ["Ga", 0.4999, 0.8328, 0.5584], ["Ga", 0.5005, 0.3333, 0.5588], ["Ga", 0.6667, 0.667, 0.5578], ["Ga", 0.8334, 0.9992, 0.5578], ["Ga", 0.665, 0.167, 0.5583], ["Ga", 0.8329, 0.499, 0.5582], ["Ga", 0.0008, 0.8348, 0.5585], ["Ga", 0.0005, 0.3333, 0.5578], ["N", 0.0, 0.5, 0.5441], ["N", 0.1667, 0.8333, 0.5441], ["N", 0.0, 0.0, 0.5441], ["N", 0.1667, 0.3333, 0.5441], ["N", 0.3333, 0.6667, 0.5441], ["N", 0.3333, 0.1667, 0.5441], ["N", 0.5, 0.5, 0.5441], ["N", 0.6667, 0.8333, 0.5441], ["N", 0.5, 0.0, 0.5441], ["N", 0.6667, 0.3333, 0.5441], ["N", 0.8333, 0.6667, 0.5441], ["N", 0.8333, 0.1667, 0.5441], ["Ga", 0.0, 0.5, 0.5012], ["Ga", 0.1667, 0.8333, 0.5012], ["Ga", 0.0, 0.0, 0.5012], ["Ga", 0.1667, 0.3333, 0.5012], ["Ga", 0.3333, 0.6667, 0.5012], ["Ga", 0.3333, 0.1667, 0.5012], ["Ga", 0.5, 0.5, 0.5012], ["Ga", 0.6667, 0.8333, 0.5012], ["Ga", 0.5, 0.0, 0.5012], ["Ga", 0.6667, 0.3333, 0.5012], ["Ga", 0.8333, 0.6667, 0.5012], ["Ga", 0.8333, 0.1667, 0.5012], ["N", 0.1667, 0.6667, 0.4872], ["N", 0.3333, 1.0, 0.4872], ["N", 0.1667, 0.1667, 0.4872], ["N", 0.3333, 0.5, 0.4872], ["N", 0.5, 0.8333, 0.4872], ["N", 0.5, 0.3333, 0.4872], ["N", 0.6667, 0.6667, 0.4872], ["N", 0.8333, 1.0, 0.4872], ["N", 0.6667, 0.1667, 0.4872], ["N", 0.8333, 0.5, 0.4872], ["N", 0.0, 0.8333, 0.4872], ["N", 1.0, 0.3333, 0.4872], ["Ga", 0.1667, 0.6667, 0.4443], ["Ga", 0.3333, 1.0, 0.4443], ["Ga", 0.1667, 0.1667, 0.4443], ["Ga", 0.3333, 0.5, 0.4443], ["Ga", 0.5, 0.8333, 0.4443], ["Ga", 0.5, 0.3333, 0.4443], ["Ga", 0.6667, 0.6667, 0.4443], ["Ga", 0.8333, 1.0, 0.4443], ["Ga", 0.6667, 0.1667, 0.4443], ["Ga", 0.8333, 0.5, 0.4443], ["Ga", 0.0, 0.8333, 0.4443], ["Ga", 1.0, 0.3333, 0.4443], ["N", 0.0, 0.5, 0.4302], ["N", 0.1667, 0.8333, 0.4302], ["N", 0.0, 0.0, 0.4302], ["N", 0.1667, 0.3333, 0.4302], ["N", 0.3333, 0.6667, 0.4302], ["N", 0.3333, 0.1667, 0.4302], ["N", 0.5, 0.5, 0.4302], ["N", 0.6667, 0.8333, 0.4302], ["N", 0.5, 0.0, 0.4302], ["N", 0.6667, 0.3333, 0.4302], ["N", 0.8333, 0.6667, 0.4302], ["N", 0.8333, 0.1667, 0.4302], ["Ga", 0.0, 0.5, 0.3873], ["Ga", 0.1667, 0.8333, 0.3873], ["Ga", 0.0, 0.0, 0.3873], ["Ga", 0.1667, 0.3333, 0.3873], ["Ga", 0.3333, 0.6667, 0.3873], ["Ga", 0.3333, 0.1667, 0.3873], ["Ga", 0.5, 0.5, 0.3873], ["Ga", 0.6667, 0.8333, 0.3873], ["Ga", 0.5, 0.0, 0.3873], ["Ga", 0.6667, 0.3333, 0.3873], ["Ga", 0.8333, 0.6667, 0.3873], ["Ga", 0.8333, 0.1667, 0.3873], ["N", 0.1667, 0.6667, 0.3733], ["N", 0.3333, 1.0, 0.3733], ["N", 0.1667, 0.1667, 0.3733], ["N", 0.3333, 0.5, 0.3733], ["N", 0.5, 0.8333, 0.3733], ["N", 0.5, 0.3333, 0.3733], ["N", 0.6667, 0.6667, 0.3733], ["N", 0.8333, 1.0, 0.3733], ["N", 0.6667, 0.1667, 0.3733], ["N", 0.8333, 0.5, 0.3733], ["N", 0.0, 0.8333, 0.3733], ["N", 1.0, 0.3333, 0.3733], ["H", 0.3333, 1.0, 0.3509], ["H", 0.1667, 0.1667, 0.3509], ["H", 0.3333, 0.5, 0.3509], ["H", 0.5, 0.8333, 0.3509], ["H", 0.6667, 0.6667, 0.3509], ["H", 0.6667, 0.1667, 0.3509], ["H", 0.8333, 0.5, 0.3509], ["H", 0.0, 0.8333, 0.3509], ["H", 1.0, 0.3333, 0.3509], ["Ga", 0.0007, 0.507, 0.9991], ["Ga", 0.1618, 0.8351, 0.9981], ["Ga", 0.0039, 0.0142, 0.9967], ["Ga", 0.1711, 0.3397, 0.0013], ["Ga", 0.3315, 0.6753, 0.0015], ["Ga", 0.3256, 0.1637, 0.0001], ["Ga", 0.4913, 0.5006, 0.0059], ["Ga", 0.6594, 0.838, 0.0001], ["Ga", 0.4895, 0.0007, 0.0018], ["Ga", 0.6716, 0.3353, 0.9985], ["Ga", 0.8233, 0.6753, 0.9973], ["Ga", 0.8302, 0.1684, 0.0068], ["N", 0.164, 0.6722, 0.0149], ["N", 0.3249, 0.0004, 0.0154], ["N", 0.1659, 0.1719, 0.0154], ["N", 0.3322, 0.5096, 0.0168], ["N", 0.4966, 0.8388, 0.0158], ["N", 0.5003, 0.3344, 0.0115], ["N", 0.6582, 0.6703, 0.0146], ["N", 0.8321, 0.001, 0.0134], ["N", 0.6613, 0.1662, 0.0149], ["N", 0.8316, 0.509, 0.012], ["N", 0.9932, 0.8399, 0.0114], ["N", 0.9984, 0.3367, 0.0138], ["Ga", 0.1667, 0.6682, 0.057], ["Ga", 0.3313, 0.999, 0.0573], ["Ga", 0.1661, 0.1664, 0.0572], ["Ga", 0.3326, 0.5015, 0.0587], ["Ga", 0.4994, 0.8336, 0.0576], ["Ga", 0.4998, 0.3318, 0.0568], ["Ga", 0.6672, 0.6682, 0.0575], ["Ga", 0.8342, 0.9986, 0.0571], ["Ga", 0.6645, 0.1661, 0.058], ["Ga", 0.8338, 0.5021, 0.0558], ["Ga", 0.9997, 0.8347, 0.0553], ["Ga", 0.0016, 0.3355, 0.0574], ["N", 0.0, 0.5, 0.071], ["N", 0.1667, 0.8333, 0.071], ["N", 0.0, 0.0, 0.071], ["N", 0.1667, 0.3333, 0.071], ["N", 0.3333, 0.6667, 0.071], ["N", 0.3333, 0.1667, 0.071], ["N", 0.5, 0.5, 0.071], ["N", 0.6667, 0.8333, 0.071], ["N", 0.5, 0.0, 0.071], ["N", 0.6667, 0.3333, 0.071], ["N", 0.8333, 0.6667, 0.071], ["N", 0.8333, 0.1667, 0.071], ["Ga", 0.0, 0.5, 0.1139], ["Ga", 0.1667, 0.8333, 0.1139], ["Ga", 0.0, 0.0, 0.1139], ["Ga", 0.1667, 0.3333, 0.1139], ["Ga", 0.3333, 0.6667, 0.1139], ["Ga", 0.3333, 0.1667, 0.1139], ["Ga", 0.5, 0.5, 0.1139], ["Ga", 0.6667, 0.8333, 0.1139], ["Ga", 0.5, 0.0, 0.1139], ["Ga", 0.6667, 0.3333, 0.1139], ["Ga", 0.8333, 0.6667, 0.1139], ["Ga", 0.8333, 0.1667, 0.1139], ["N", 0.1667, 0.6667, 0.1279], ["N", 0.3333, 1.0, 0.1279], ["N", 0.1667, 0.1667, 0.1279], ["N", 0.3333, 0.5, 0.1279], ["N", 0.5, 0.8333, 0.1279], ["N", 0.5, 0.3333, 0.1279], ["N", 0.6667, 0.6667, 0.1279], ["N", 0.8333, 1.0, 0.1279], ["N", 0.6667, 0.1667, 0.1279], ["N", 0.8333, 0.5, 0.1279], ["N", 0.0, 0.8333, 0.1279], ["N", 1.0, 0.3333, 0.1279], ["Ga", 0.1667, 0.6667, 0.1708], ["Ga", 0.3333, 1.0, 0.1708], ["Ga", 0.1667, 0.1667, 0.1708], ["Ga", 0.3333, 0.5, 0.1708], ["Ga", 0.5, 0.8333, 0.1708], ["Ga", 0.5, 0.3333, 0.1708], ["Ga", 0.6667, 0.6667, 0.1708], ["Ga", 0.8333, 1.0, 0.1708], ["Ga", 0.6667, 0.1667, 0.1708], ["Ga", 0.8333, 0.5, 0.1708], ["Ga", 0.0, 0.8333, 0.1708], ["Ga", 1.0, 0.3333, 0.1708], ["N", 0.0, 0.5, 0.1848], ["N", 0.1667, 0.8333, 0.1848], ["N", 0.0, 0.0, 0.1848], ["N", 0.1667, 0.3333, 0.1848], ["N", 0.3333, 0.6667, 0.1848], ["N", 0.3333, 0.1667, 0.1848], ["N", 0.5, 0.5, 0.1848], ["N", 0.6667, 0.8333, 0.1848], ["N", 0.5, 0.0, 0.1848], ["N", 0.6667, 0.3333, 0.1848], ["N", 0.8333, 0.6667, 0.1848], ["N", 0.8333, 0.1667, 0.1848], ["Ga", 0.0, 0.5, 0.2277], ["Ga", 0.1667, 0.8333, 0.2277], ["Ga", 0.0, 0.0, 0.2277], ["Ga", 0.1667, 0.3333, 0.2277], ["Ga", 0.3333, 0.6667, 0.2277], ["Ga", 0.3333, 0.1667, 0.2277], ["Ga", 0.5, 0.5, 0.2277], ["Ga", 0.6667, 0.8333, 0.2277], ["Ga", 0.5, 0.0, 0.2277], ["Ga", 0.6667, 0.3333, 0.2277], ["Ga", 0.8333, 0.6667, 0.2277], ["Ga", 0.8333, 0.1667, 0.2277], ["N", 0.1667, 0.6667, 0.2418], ["N", 0.3333, 1.0, 0.2418], ["N", 0.1667, 0.1667, 0.2418], ["N", 0.3333, 0.5, 0.2418], ["N", 0.5, 0.8333, 0.2418], ["N", 0.5, 0.3333, 0.2418], ["N", 0.6667, 0.6667, 0.2418], ["N", 0.8333, 1.0, 0.2418], ["N", 0.6667, 0.1667, 0.2418], ["N", 0.8333, 0.5, 0.2418], ["N", 0.0, 0.8333, 0.2418], ["N", 1.0, 0.3333, 0.2418], ["H", 0.3333, 1.0, 0.2641], ["H", 0.1667, 0.1667, 0.2641], ["H", 0.3333, 0.5, 0.2641], ["H", 0.5, 0.8333, 0.2641], ["H", 0.6667, 0.6667, 0.2641], ["H", 0.6667, 0.1667, 0.2641], ["H", 0.8333, 0.5, 0.2641], ["H", 0.0, 0.8333, 0.2641], ["H", 1.0, 0.3333, 0.2641], ["Ti", 0.6867, 0.5217, 0.675], ["Ti", 0.305, 0.724, 0.8819], ["O", 0.6816, 0.0032, 0.7526], ["N", 0.0231, 0.7134, 0.7586], ["B", 0.5786, 0.8036, 0.8897], ["Ti", 0.7907, 0.6437, 0.7354], ["O", 0.5178, 0.1046, 0.7523], ["O", 0.2919, 0.1336, 0.9606], ["N", 0.9616, 0.0126, 0.6571], ["N", 0.5447, 0.5389, 0.6558], ["Ti", 0.0909, 0.607, 0.8362], ["N", 0.238, 0.5658, 0.8579], ["N", 0.0483, 0.5278, 0.9592], ["O", 0.1965, 0.7799, 0.8591], ["O", 0.1626, 0.3402, 0.6555], ["O", 0.8716, 0.6239, 0.9189], ["Ti", 0.6318, 0.9753, 0.6799], ["N", 0.1606, 0.6102, 0.909], ["O", 0.5678, 0.4929, 0.9148], ["Ti", 0.0052, 0.6401, 0.6737], ["O", 0.0143, 0.2322, 0.7922], ["N", 0.1334, 0.0756, 0.8605], ["O", 0.7909, 0.154, 0.6523], ["O", 0.8609, 0.5791, 0.7041], ["Ti", 0.0867, 0.8742, 0.8653], ["Ti", 0.5162, 0.6469, 0.6839], ["O", 0.8466, 0.6548, 0.6539], ["Ti", 0.0824, 0.8826, 0.7891], ["Ti", 0.2649, 0.9872, 0.9331], ["Ti", 0.4979, 0.8749, 0.9417], ["Ti", 0.3073, 0.1422, 0.8312], ["O", 0.6899, 0.1668, 0.8596], ["O", 0.8423, 0.0328, 0.8433], ["Ti", 0.137, 0.4186, 0.7803], ["O", 0.3495, 0.6894, 0.9605], ["B", 0.2396, 0.188, 0.8791], ["N", 0.354, 0.1711, 0.6567], ["Ti", 0.1399, 0.4559, 0.6804], ["O", 0.0266, 0.0885, 0.9589], ["N", 0.6568, 0.126, 0.8063], ["N", 0.2196, 0.049, 0.7668], ["N", 0.8157, 0.9763, 0.6982], ["O", 0.9042, 0.7436, 0.8628], ["Ti", 0.5327, 0.0509, 0.8838], ["Ti", 0.0152, 0.1438, 0.6912], ["O", 0.644, 0.0543, 0.9185], ["N", 0.784, 0.795, 0.7557], ["O", 0.2818, 0.4943, 0.8053], ["O", 0.1198, 0.8862, 0.9038], ["B", 0.2741, 0.1722, 0.677], ["O", 0.6917, 0.6357, 0.8187], ["O", 0.0745, 0.2992, 0.8529], ["O", 0.1974, 0.1726, 0.6987], ["N", 0.9973, 0.9867, 0.7978], ["O", 0.3304, 0.6585, 0.6575], ["Ti", 0.8175, 0.2847, 0.6786], ["Ti", 0.7012, 0.1688, 0.7676], ["O", 0.307, 0.8866, 0.7158], ["Ti", 0.8134, 0.9603, 0.7383], ["O", 0.4598, 0.7383, 0.9086], ["O", 0.9626, 0.5036, 0.8607], ["N", 0.2445, 0.3836, 0.9633], ["Ti", 0.1723, 0.7025, 0.7408], ["Ti", 0.7246, 0.2466, 0.9256], ["Ti", 0.7305, 0.6621, 0.9215], ["O", 0.2317, 0.3434, 0.7558], ["O", 0.7679, 0.4242, 0.8152], ["Ti", 0.1151, 0.1461, 0.7707], ["O", 0.6859, 0.7821, 0.8961], ["Ti", 0.4636, 0.9128, 0.7368], ["N", 0.5082, 0.8308, 0.7045], ["Ti", 0.6484, 0.7147, 0.7876], ["Ti", 0.2565, 0.4101, 0.8411], ["O", 0.1287, 0.5271, 0.7503], ["Ti", 0.9031, 0.5248, 0.7811], ["Ti", 0.7905, 0.581, 0.84], ["O", 0.4783, 0.9563, 0.6558], ["O", 0.5708, 0.2336, 0.9068], ["Ti", 0.0475, 0.6659, 0.9328], ["N", 0.1632, 0.8004, 0.6568], ["O", 0.4445, 0.9843, 0.962], ["O", 0.6449, 0.4261, 0.8615], ["O", 0.889, 0.339, 0.9063], ["N", 0.9874, 0.302, 0.6979], ["N", 0.2826, 0.1825, 0.9082], ["N", 0.6815, 0.8446, 0.6568], ["Ti", 0.0565, 0.4199, 0.886], ["O", 0.4477, 0.1312, 0.8563], ["O", 0.223, 0.2332, 0.8123], ["Ti", 0.019, 0.1178, 0.8289], ["O", 0.8365, 0.3484, 0.7629], ["O", 0.6825, 0.1474, 0.7013], ["O", 0.4682, 0.2282, 0.8039], ["O", 0.9755, 0.677, 0.8148], ["O", 0.6243, 0.8448, 0.8068], ["O", 0.4523, 0.3233, 0.7405], ["Ti", 0.4104, 0.1799, 0.7648], ["Ti", 0.4085, 0.4625, 0.7375], ["N", 0.5474, 0.8866, 0.8676], ["N", 0.3448, 0.3172, 0.8626], ["O", 0.1393, 0.3552, 0.913], ["O", 0.7201, 0.3053, 0.9617], ["O", 0.7417, 0.5275, 0.7649], ["N", 0.147, 0.8303, 0.9566], ["O", 0.9994, 0.0978, 0.7374], ["O", 0.0417, 0.4943, 0.803], ["O", 0.635, 0.8818, 0.9623], ["O", 0.3422, 0.5147, 0.7042], ["B", 0.8228, 0.9309, 0.6682], ["O", 0.2002, 0.9491, 0.8224], ["Ti", 0.1806, 0.2245, 0.9398], ["Ti", 0.6311, 0.2506, 0.8311], ["Ti", 0.6699, 0.9893, 0.8333], ["O", 0.496, 0.5926, 0.7657], ["O", 0.3453, 0.7874, 0.762], ["O", 0.1485, 0.6392, 0.6997], ["Ti", 0.5008, 0.3458, 0.8901], ["Ti", 0.3143, 0.8088, 0.6772], ["N", 0.9948, 0.48, 0.657], ["Ti", 0.199, 0.5156, 0.9433], ["N", 0.6229, 0.594, 0.7096], ["O", 0.7561, 0.6941, 0.9603], ["O", 0.6956, 0.3612, 0.6597], ["O", 0.3736, 0.9276, 0.9075]]}, "structure_after_r2scan": {"lattice_angstrom": [[9.567, 5.524, 0.0], [-9.567, 5.524, 0.0], [0.0, 0.0, 45.618]], "sites_fractional": [["Ga", 0.0016, 0.4945, 0.6153], ["Ga", 0.1693, 0.83, 0.6159], ["Ga", 0.0018, 0.0002, 0.6145], ["Ga", 0.1679, 0.3275, 0.6149], ["Ga", 0.3354, 0.6617, 0.6158], ["Ga", 0.3385, 0.1642, 0.6167], ["Ga", 0.5064, 0.4999, 0.6146], ["Ga", 0.6715, 0.8306, 0.6144], ["Ga", 0.4976, 0.9926, 0.6146], ["Ga", 0.669, 0.3322, 0.6168], ["Ga", 0.8383, 0.666, 0.6128], ["Ga", 0.8328, 0.1618, 0.6116], ["N", 0.1688, 0.6616, 0.6012], ["N", 0.3341, 0.9954, 0.6011], ["N", 0.1714, 0.1648, 0.6011], ["N", 0.3354, 0.4957, 0.6019], ["N", 0.5014, 0.8276, 0.6009], ["N", 0.5048, 0.3322, 0.6014], ["N", 0.6723, 0.6661, 0.5997], ["N", 0.8342, 0.998, 0.599], ["N", 0.6631, 0.1639, 0.6016], ["N", 0.8356, 0.4953, 0.6008], ["N", 0.0052, 0.8338, 0.601], ["N", 0.0019, 0.3296, 0.6007], ["Ga", 0.1671, 0.6662, 0.5585], ["Ga", 0.3331, 0.9994, 0.5585], ["Ga", 0.1676, 0.1665, 0.5585], ["Ga", 0.3337, 0.4997, 0.5586], ["Ga", 0.5, 0.8323, 0.5583], ["Ga", 0.5008, 0.3331, 0.5587], ["Ga", 0.6673, 0.6669, 0.5576], ["Ga", 0.8333, 0.9991, 0.5573], ["Ga", 0.6651, 0.1667, 0.5582], ["Ga", 0.8333, 0.4987, 0.5582], ["Ga", 0.0012, 0.8339, 0.5582], ["Ga", 0.001, 0.3337, 0.5579], ["N", 0.0, 0.5, 0.5441], ["N", 0.1667, 0.8333, 0.5441], ["N", 0.0, 0.0, 0.5441], ["N", 0.1667, 0.3333, 0.5441], ["N", 0.3333, 0.6667, 0.5441], ["N", 0.3333, 0.1667, 0.5441], ["N", 0.5, 0.5, 0.5441], ["N", 0.6667, 0.8333, 0.5441], ["N", 0.5, 0.0, 0.5441], ["N", 0.6667, 0.3333, 0.5441], ["N", 0.8333, 0.6667, 0.5441], ["N", 0.8333, 0.1667, 0.5441], ["Ga", 0.0, 0.5, 0.5012], ["Ga", 0.1667, 0.8333, 0.5012], ["Ga", 0.0, 0.0, 0.5012], ["Ga", 0.1667, 0.3333, 0.5012], ["Ga", 0.3333, 0.6667, 0.5012], ["Ga", 0.3333, 0.1667, 0.5012], ["Ga", 0.5, 0.5, 0.5012], ["Ga", 0.6667, 0.8333, 0.5012], ["Ga", 0.5, 0.0, 0.5012], ["Ga", 0.6667, 0.3333, 0.5012], ["Ga", 0.8333, 0.6667, 0.5012], ["Ga", 0.8333, 0.1667, 0.5012], ["N", 0.1667, 0.6667, 0.4872], ["N", 0.3333, 1.0, 0.4872], ["N", 0.1667, 0.1667, 0.4872], ["N", 0.3333, 0.5, 0.4872], ["N", 0.5, 0.8333, 0.4872], ["N", 0.5, 0.3333, 0.4872], ["N", 0.6667, 0.6667, 0.4872], ["N", 0.8333, 1.0, 0.4872], ["N", 0.6667, 0.1667, 0.4872], ["N", 0.8333, 0.5, 0.4872], ["N", 0.0, 0.8333, 0.4872], ["N", 1.0, 0.3333, 0.4872], ["Ga", 0.1667, 0.6667, 0.4443], ["Ga", 0.3333, 1.0, 0.4443], ["Ga", 0.1667, 0.1667, 0.4443], ["Ga", 0.3333, 0.5, 0.4443], ["Ga", 0.5, 0.8333, 0.4443], ["Ga", 0.5, 0.3333, 0.4443], ["Ga", 0.6667, 0.6667, 0.4443], ["Ga", 0.8333, 1.0, 0.4443], ["Ga", 0.6667, 0.1667, 0.4443], ["Ga", 0.8333, 0.5, 0.4443], ["Ga", 0.0, 0.8333, 0.4443], ["Ga", 1.0, 0.3333, 0.4443], ["N", 0.0, 0.5, 0.4302], ["N", 0.1667, 0.8333, 0.4302], ["N", 0.0, 0.0, 0.4302], ["N", 0.1667, 0.3333, 0.4302], ["N", 0.3333, 0.6667, 0.4302], ["N", 0.3333, 0.1667, 0.4302], ["N", 0.5, 0.5, 0.4302], ["N", 0.6667, 0.8333, 0.4302], ["N", 0.5, 0.0, 0.4302], ["N", 0.6667, 0.3333, 0.4302], ["N", 0.8333, 0.6667, 0.4302], ["N", 0.8333, 0.1667, 0.4302], ["Ga", 0.0, 0.5, 0.3873], ["Ga", 0.1667, 0.8333, 0.3873], ["Ga", 0.0, 0.0, 0.3873], ["Ga", 0.1667, 0.3333, 0.3873], ["Ga", 0.3333, 0.6667, 0.3873], ["Ga", 0.3333, 0.1667, 0.3873], ["Ga", 0.5, 0.5, 0.3873], ["Ga", 0.6667, 0.8333, 0.3873], ["Ga", 0.5, 0.0, 0.3873], ["Ga", 0.6667, 0.3333, 0.3873], ["Ga", 0.8333, 0.6667, 0.3873], ["Ga", 0.8333, 0.1667, 0.3873], ["N", 0.1667, 0.6667, 0.3733], ["N", 0.3333, 1.0, 0.3733], ["N", 0.1667, 0.1667, 0.3733], ["N", 0.3333, 0.5, 0.3733], ["N", 0.5, 0.8333, 0.3733], ["N", 0.5, 0.3333, 0.3733], ["N", 0.6667, 0.6667, 0.3733], ["N", 0.8333, 1.0, 0.3733], ["N", 0.6667, 0.1667, 0.3733], ["N", 0.8333, 0.5, 0.3733], ["N", 0.0, 0.8333, 0.3733], ["N", 1.0, 0.3333, 0.3733], ["H", 0.3333, 1.0, 0.3509], ["H", 0.1667, 0.1667, 0.3509], ["H", 0.3333, 0.5, 0.3509], ["H", 0.5, 0.8333, 0.3509], ["H", 0.6667, 0.6667, 0.3509], ["H", 0.6667, 0.1667, 0.3509], ["H", 0.8333, 0.5, 0.3509], ["H", 0.0, 0.8333, 0.3509], ["H", 1.0, 0.3333, 0.3509], ["Ga", 0.0088, 0.5032, 0.998], ["Ga", 0.1619, 0.8338, 0.9985], ["Ga", 0.0055, 0.0166, 0.9972], ["Ga", 0.1775, 0.3391, 0.0012], ["Ga", 0.3342, 0.6758, 0.0029], ["Ga", 0.3302, 0.1618, 0.002], ["Ga", 0.4711, 0.4888, 0.9976], ["Ga", 0.6637, 0.8372, 0.0009], ["Ga", 0.4917, 0.9999, 0.0018], ["Ga", 0.6715, 0.3323, 0.0026], ["Ga", 0.821, 0.671, 0.9971], ["Ga", 0.8275, 0.1755, 0.9996], ["N", 0.165, 0.6721, 0.0149], ["N", 0.3261, 0.9961, 0.0157], ["N", 0.1696, 0.1704, 0.0159], ["N", 0.3298, 0.5105, 0.0177], ["N", 0.5004, 0.84, 0.0159], ["N", 0.5016, 0.3358, 0.0119], ["N", 0.6509, 0.6609, 0.0124], ["N", 0.8346, 0.008, 0.0123], ["N", 0.6588, 0.164, 0.0162], ["N", 0.8363, 0.5062, 0.0109], ["N", 0.9923, 0.8384, 0.0111], ["N", 0.0022, 0.3334, 0.0132], ["Ga", 0.1666, 0.6678, 0.057], ["Ga", 0.3319, 0.9985, 0.0575], ["Ga", 0.1662, 0.1666, 0.0576], ["Ga", 0.3334, 0.5014, 0.0586], ["Ga", 0.4999, 0.8339, 0.0578], ["Ga", 0.5, 0.3343, 0.0565], ["Ga", 0.6637, 0.6654, 0.0558], ["Ga", 0.8346, 0.0018, 0.0559], ["Ga", 0.6654, 0.1652, 0.0582], ["Ga", 0.8353, 0.5024, 0.056], ["Ga", 0.9992, 0.8347, 0.0552], ["Ga", 0.001, 0.3337, 0.0563], ["N", 0.0, 0.5, 0.071], ["N", 0.1667, 0.8333, 0.071], ["N", 0.0, 0.0, 0.071], ["N", 0.1667, 0.3333, 0.071], ["N", 0.3333, 0.6667, 0.071], ["N", 0.3333, 0.1667, 0.071], ["N", 0.5, 0.5, 0.071], ["N", 0.6667, 0.8333, 0.071], ["N", 0.5, 0.0, 0.071], ["N", 0.6667, 0.3333, 0.071], ["N", 0.8333, 0.6667, 0.071], ["N", 0.8333, 0.1667, 0.071], ["Ga", 0.0, 0.5, 0.1139], ["Ga", 0.1667, 0.8333, 0.1139], ["Ga", 0.0, 0.0, 0.1139], ["Ga", 0.1667, 0.3333, 0.1139], ["Ga", 0.3333, 0.6667, 0.1139], ["Ga", 0.3333, 0.1667, 0.1139], ["Ga", 0.5, 0.5, 0.1139], ["Ga", 0.6667, 0.8333, 0.1139], ["Ga", 0.5, 0.0, 0.1139], ["Ga", 0.6667, 0.3333, 0.1139], ["Ga", 0.8333, 0.6667, 0.1139], ["Ga", 0.8333, 0.1667, 0.1139], ["N", 0.1667, 0.6667, 0.1279], ["N", 0.3333, 1.0, 0.1279], ["N", 0.1667, 0.1667, 0.1279], ["N", 0.3333, 0.5, 0.1279], ["N", 0.5, 0.8333, 0.1279], ["N", 0.5, 0.3333, 0.1279], ["N", 0.6667, 0.6667, 0.1279], ["N", 0.8333, 1.0, 0.1279], ["N", 0.6667, 0.1667, 0.1279], ["N", 0.8333, 0.5, 0.1279], ["N", 0.0, 0.8333, 0.1279], ["N", 1.0, 0.3333, 0.1279], ["Ga", 0.1667, 0.6667, 0.1708], ["Ga", 0.3333, 1.0, 0.1708], ["Ga", 0.1667, 0.1667, 0.1708], ["Ga", 0.3333, 0.5, 0.1708], ["Ga", 0.5, 0.8333, 0.1708], ["Ga", 0.5, 0.3333, 0.1708], ["Ga", 0.6667, 0.6667, 0.1708], ["Ga", 0.8333, 1.0, 0.1708], ["Ga", 0.6667, 0.1667, 0.1708], ["Ga", 0.8333, 0.5, 0.1708], ["Ga", 0.0, 0.8333, 0.1708], ["Ga", 1.0, 0.3333, 0.1708], ["N", 0.0, 0.5, 0.1848], ["N", 0.1667, 0.8333, 0.1848], ["N", 0.0, 0.0, 0.1848], ["N", 0.1667, 0.3333, 0.1848], ["N", 0.3333, 0.6667, 0.1848], ["N", 0.3333, 0.1667, 0.1848], ["N", 0.5, 0.5, 0.1848], ["N", 0.6667, 0.8333, 0.1848], ["N", 0.5, 0.0, 0.1848], ["N", 0.6667, 0.3333, 0.1848], ["N", 0.8333, 0.6667, 0.1848], ["N", 0.8333, 0.1667, 0.1848], ["Ga", 0.0, 0.5, 0.2277], ["Ga", 0.1667, 0.8333, 0.2277], ["Ga", 0.0, 0.0, 0.2277], ["Ga", 0.1667, 0.3333, 0.2277], ["Ga", 0.3333, 0.6667, 0.2277], ["Ga", 0.3333, 0.1667, 0.2277], ["Ga", 0.5, 0.5, 0.2277], ["Ga", 0.6667, 0.8333, 0.2277], ["Ga", 0.5, 0.0, 0.2277], ["Ga", 0.6667, 0.3333, 0.2277], ["Ga", 0.8333, 0.6667, 0.2277], ["Ga", 0.8333, 0.1667, 0.2277], ["N", 0.1667, 0.6667, 0.2418], ["N", 0.3333, 1.0, 0.2418], ["N", 0.1667, 0.1667, 0.2418], ["N", 0.3333, 0.5, 0.2418], ["N", 0.5, 0.8333, 0.2418], ["N", 0.5, 0.3333, 0.2418], ["N", 0.6667, 0.6667, 0.2418], ["N", 0.8333, 1.0, 0.2418], ["N", 0.6667, 0.1667, 0.2418], ["N", 0.8333, 0.5, 0.2418], ["N", 0.0, 0.8333, 0.2418], ["N", 1.0, 0.3333, 0.2418], ["H", 0.3333, 1.0, 0.2641], ["H", 0.1667, 0.1667, 0.2641], ["H", 0.3333, 0.5, 0.2641], ["H", 0.5, 0.8333, 0.2641], ["H", 0.6667, 0.6667, 0.2641], ["H", 0.6667, 0.1667, 0.2641], ["H", 0.8333, 0.5, 0.2641], ["H", 0.0, 0.8333, 0.2641], ["H", 1.0, 0.3333, 0.2641], ["Ti", 0.6894, 0.5178, 0.6737], ["Ti", 0.3364, 0.7074, 0.8814], ["O", 0.7103, 0.0078, 0.7514], ["N", 0.0755, 0.7054, 0.7638], ["B", 0.6041, 0.7894, 0.8904], ["Ti", 0.7721, 0.6225, 0.7348], ["O", 0.5505, 0.1147, 0.7536], ["O", 0.3148, 0.1299, 0.9625], ["N", 0.9712, 0.0061, 0.6546], ["N", 0.5506, 0.5343, 0.655], ["Ti", 0.1155, 0.5847, 0.837], ["N", 0.2725, 0.546, 0.8597], ["N", 0.0761, 0.5227, 0.9591], ["O", 0.2245, 0.7572, 0.8587], ["O", 0.1477, 0.32, 0.6564], ["O", 0.8972, 0.6066, 0.9196], ["Ti", 0.6422, 0.967, 0.6785], ["N", 0.1922, 0.5999, 0.9097], ["O", 0.5936, 0.4734, 0.9144], ["Ti", 0.0131, 0.6431, 0.6749], ["O", 0.0455, 0.2148, 0.7947], ["N", 0.162, 0.0518, 0.8616], ["O", 0.8035, 0.1546, 0.6521], ["O", 0.8688, 0.5929, 0.7051], ["Ti", 0.1132, 0.8515, 0.8658], ["Ti", 0.509, 0.6365, 0.6837], ["O", 0.8551, 0.6506, 0.6534], ["Ti", 0.1337, 0.8798, 0.7901], ["Ti", 0.295, 0.9825, 0.9346], ["Ti", 0.5105, 0.8609, 0.9424], ["Ti", 0.3408, 0.1298, 0.8333], ["O", 0.7169, 0.1497, 0.86], ["O", 0.8677, 0.0154, 0.8428], ["Ti", 0.1685, 0.409, 0.7818], ["O", 0.3693, 0.6885, 0.962], ["B", 0.2615, 0.1616, 0.8814], ["N", 0.3618, 0.1626, 0.6564], ["Ti", 0.1363, 0.4527, 0.6817], ["O", 0.0545, 0.1022, 0.9598], ["N", 0.6912, 0.1225, 0.8066], ["N", 0.2561, 0.0469, 0.7678], ["N", 0.8337, 0.9819, 0.6961], ["O", 0.9262, 0.726, 0.8649], ["Ti", 0.5628, 0.0356, 0.8847], ["Ti", 0.0299, 0.1504, 0.6846], ["O", 0.6739, 0.0328, 0.9177], ["N", 0.7917, 0.7844, 0.7542], ["O", 0.3079, 0.4759, 0.807], ["O", 0.1472, 0.8532, 0.9038], ["B", 0.279, 0.1596, 0.6765], ["O", 0.7219, 0.6335, 0.8181], ["O", 0.1056, 0.279, 0.8563], ["O", 0.1972, 0.1599, 0.6972], ["N", 0.0317, 0.9668, 0.8001], ["O", 0.3382, 0.6526, 0.6577], ["Ti", 0.8183, 0.278, 0.679], ["Ti", 0.7338, 0.1707, 0.7682], ["O", 0.329, 0.8856, 0.7153], ["Ti", 0.8304, 0.9536, 0.7363], ["O", 0.4881, 0.7272, 0.9099], ["O", 0.9949, 0.4759, 0.8622], ["N", 0.3063, 0.3927, 0.9667], ["Ti", 0.2135, 0.6977, 0.7422], ["Ti", 0.7615, 0.219, 0.9268], ["Ti", 0.7526, 0.645, 0.9202], ["O", 0.2528, 0.3214, 0.7569], ["O", 0.7978, 0.4161, 0.8159], ["Ti", 0.1356, 0.1333, 0.7715], ["O", 0.7094, 0.7633, 0.8952], ["Ti", 0.494, 0.9259, 0.735], ["N", 0.5233, 0.8232, 0.7037], ["Ti", 0.6673, 0.7091, 0.788], ["Ti", 0.2839, 0.3857, 0.8433], ["O", 0.194, 0.53, 0.7511], ["Ti", 0.9289, 0.5207, 0.7819], ["Ti", 0.817, 0.576, 0.8399], ["O", 0.4851, 0.9481, 0.6553], ["O", 0.6132, 0.2252, 0.9094], ["Ti", 0.0764, 0.6656, 0.9317], ["N", 0.1715, 0.7981, 0.6572], ["O", 0.4614, 0.9829, 0.9612], ["O", 0.6735, 0.415, 0.8615], ["O", 0.9212, 0.3083, 0.9071], ["N", 0.989, 0.3008, 0.699], ["N", 0.2957, 0.1493, 0.9108], ["N", 0.6927, 0.8415, 0.6558], ["Ti", 0.0909, 0.4022, 0.8873], ["O", 0.4831, 0.1279, 0.8587], ["O", 0.2539, 0.2208, 0.8154], ["Ti", 0.0479, 0.0944, 0.8298], ["O", 0.8738, 0.3484, 0.7625], ["O", 0.6819, 0.1335, 0.7005], ["O", 0.5011, 0.2257, 0.8061], ["O", 0.0015, 0.6591, 0.8182], ["O", 0.6448, 0.8396, 0.806], ["O", 0.4799, 0.3243, 0.7402], ["Ti", 0.4429, 0.1878, 0.7665], ["Ti", 0.424, 0.4551, 0.7369], ["N", 0.5725, 0.8708, 0.8681], ["N", 0.3685, 0.2927, 0.8661], ["O", 0.1771, 0.3498, 0.9169], ["O", 0.7819, 0.2545, 0.9663], ["O", 0.7728, 0.5238, 0.7655], ["N", 0.164, 0.827, 0.957], ["O", 0.0133, 0.078, 0.7407], ["O", 0.0694, 0.4811, 0.8027], ["O", 0.6523, 0.8765, 0.9622], ["O", 0.3455, 0.5034, 0.7038], ["B", 0.8346, 0.9271, 0.667], ["O", 0.2443, 0.9372, 0.8238], ["Ti", 0.22, 0.2221, 0.9422], ["Ti", 0.6637, 0.2432, 0.8319], ["Ti", 0.6987, 0.9819, 0.8342], ["O", 0.5167, 0.5787, 0.7659], ["O", 0.3903, 0.8036, 0.7616], ["O", 0.1565, 0.6357, 0.7006], ["Ti", 0.5372, 0.3273, 0.8897], ["Ti", 0.3234, 0.8064, 0.6772], ["N", 0.9974, 0.4796, 0.658], ["Ti", 0.2266, 0.5141, 0.9439], ["N", 0.6139, 0.5777, 0.7089], ["O", 0.7673, 0.6776, 0.9583], ["O", 0.6995, 0.3581, 0.6595], ["O", 0.4032, 0.9184, 0.9083]]}, "definitions": "The barrier for holes is the channel's valence edge less the insulator's, and that for electrons is the insulator's conduction edge less the channel's. By our own rule, the glass's valence edge passes over one filled level for every 20 anions, which in oxides usually puts it 0.2 to 0.7 eV under the highest, and with nitrogen can put it further. Its conduction edge passes over up to as many empty levels that are spread over fewer than ten atoms.", "run_times": ["r²SCAN and HSE06 on the channel's crystal (4 atoms): 11 s on 16 vCPUs (Intel Xeon).", "melt, quench and vibrations of the glass with PET-MAD, 6 runs (108 atoms): 790 to 1,838 s each on 4 vCPUs (AMD EPYC, Intel Xeon).", "r²SCAN relaxation of the glass in the DFT code, 6 runs (108 atoms): 291 to 974 s each on 16 vCPUs (AMD EPYC, Intel Xeon).", "levels of the glass in the DFT code, once with HSE06 and twice with dielectric-dependent PBE0, 6 runs (108 atoms): 263 to 928 s each on 16 vCPUs (AMD EPYC, Intel Xeon).", "melt and quench of the insulator on the channel with PET-MAD, 10 runs (292 atoms): 612 to 6,033 s each on 16 vCPUs (AMD EPYC, Intel Xeon).", "r²SCAN relaxation of the stack in the DFT code, 10 runs (382 atoms): 418 to 1,935 s each on 16 vCPUs (AMD EPYC, Intel Xeon)."]}